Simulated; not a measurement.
{"formula": "Mo2SeS3", "space_group": "P-6m2", "property": "band gap", "method": {"name": "HSE06, without phonons or spin–orbit coupling, but for the values that name the coupling", "program": "dft", "known_error": "In our tests on 150 semiconductors to which it gave 1 to 4 eV, HSE06 missed the measured gap by 0.3 eV on average, and was up to about 1 eV too narrow in ionic ones."}, "structure": {"cell": {"a": 3.204, "c": 25.206}, "sites": [["Mo", "1a", 0, 0, 0], ["Mo", "1b", 0, 0, 0.5], ["Mo", "2h", "1/3", "2/3", 0.2456], ["Se", "2h", "1/3", "2/3", 0.4328], ["S", "2g", 0, 0, 0.1843], ["S", "2g", 0, 0, 0.307], ["S", "2h", "1/3", "2/3", 0.0613]], "relaxed_in": "r²SCAN+rVV10", "starting_structure": "a calculated one from the Alexandria database"}, "values": {"band_gap_eV": 1.23, "gap_type": "indirect, but nearly direct", "valence_top_at": "Γ", "conduction_bottom_at": "K", "least_direct_gap_eV": 1.26, "least_direct_gap_at": "K", "band_gap_with_spin_orbit_eV": 1.22}, "measured": ["Measured on Mo2SeS3 (alloy, P63/mmc): optical gap 1.79 eV (1 layer, photoluminescence)."], "ground_state": {"method": "r²SCAN+rVV10", "program": "dft", "energy_above_hull_meV_per_atom": 9, "band_gap_eV": 0.87, "magnetic_order": "none"}, "notes_on_the_results": {"notes": ["The gap with spin–orbit coupling is HSE06's, less the 0.01 eV that the coupling takes from the gap in r²SCAN on this structure.", "The remaining notes are on the crystal's structure and ground state.", "The crystal's relaxation began in space group P3m1 with 12 atoms in the primitive cell, and ended within 0.03 Å of the higher symmetry of space group P-6m2."]}, "run_times": {"this_property": ["HSE06 single point with band energies (12 atoms, 162 k-points, bands at 2 k-points): 70 s on 16 vCPUs (AMD EPYC).", "HSE06 single point (12 atoms, 162 k-points): 86 s on 16 vCPUs (AMD EPYC).", "r²SCAN single point, 2 runs (12 atoms): 6 s (49 k-points) and 17 s (288 k-points) on 4 vCPUs (AMD EPYC).", "r²SCAN single point with band energies (12 atoms, 200 k-points, bands at 91 k-points): 9 s on 16 vCPUs (AMD EPYC).", "r²SCAN single point with band energies (12 atoms, 200 k-points, bands at 13 k-points): 15 s on 4 vCPUs (AMD EPYC).", "r²SCAN+SOC single point with band energies (12 atoms, 162 k-points, with a search for the band edges over many further k-points): 29 s on 16 vCPUs (AMD EPYC).", "Together these used 54 vCPU-minutes.", "Of these, the runs added for a study of the band edges with spin–orbit coupling (methods run: r²SCAN, r²SCAN+SOC) used 13 vCPU-minutes.", "A calculation may also rest on runs that weren't added for it."]}}